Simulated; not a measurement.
{"formula": "AgCd2GaS4", "space_group": "Pmn2_1", "property": "quasiparticle band gap", "method": {"name": "G₀W₀ from r²SCAN with the DFT code's correction for the incomplete basis, without phonons or spin–orbit coupling, but for the values that name the coupling", "program": "The DFT code, with the basis correction from", "known_error": "In our tests on 29 compounds of Ag, G₀W₀ from r²SCAN with the basis correction and the self-energy's diagonal alone missed 16 measured band gaps by 0.2 eV on average (by 7% in the median) and by 0.4 at worst, and was too wide in 4 and too narrow in 12. It lay from 0.27 eV below to 0.70 eV above the 13 measured optical gaps, which excitons can lower, and differed from them by 9% in the median. Spin–orbit coupling was included in those tests."}, "notes": ["For the gap with spin–orbit coupling, each band edge is moved as the coupling moves it in r²SCAN.", "Excitons absorb light below this gap: by some tens of meV in a covalent semiconductor, by up to several tenths of an eV in an oxide, and by 1 to 4 eV where molecular ions or separate groups, such as NO₂⁻ or VO₄³⁻, hold them."], "structure": {"cell": {"a": 8.178, "b": 6.926, "c": 6.631}, "sites": [["Ag", "2a", 0, 0.1596, 0], ["Cd", "4b", 0.2472, 0.3239, 0.496], ["Ga", "2a", 0, 0.8228, 0.4998], ["S", "2a", 0, 0.1338, 0.6146], ["S", "2a", 0, 0.8201, 0.1557], ["S", "4b", 0.2324, 0.6749, 0.6125]], "relaxed_in": "r²SCAN", "starting_structure": "a measured one from the Crystallography Open Database"}, "values": {"band_gap_eV": 2.59, "gap_type": "direct", "valence_top_at": "Γ", "conduction_bottom_at": "Γ", "least_direct_gap_eV": 2.59, "numerical_error_eV": 0.26, "quasiparticle_weight_at_valence_top": 0.76, "quasiparticle_weight_at_conduction_bottom": 0.8, "gap_between_the_same_states_in_r²SCAN_eV": 1.59, "gap_between_the_same_states_with_bare_exchange_eV": 8.5, "band_gap_with_spin_orbit_eV": 2.58, "least_direct_gap_with_spin_orbit_eV": 2.58}, "measured": ["Measured: band gap 2.28 eV (single crystal, 297 K, optical absorption edge).", "Measured: band gap 2.15 eV (300 K).", "Measured: optical gap 2.15 eV (orthorhombic, 300 K)."], "ground_state": {"method": "r²SCAN", "program": "dft", "energy_above_hull_meV_per_atom": 0, "band_gap_eV": 1.59, "magnetic_order": "none"}, "notes_on_the_results": {"notes": ["On 16 k-points, with the screening and the empty bands cut off at 100 eV, G₀W₀'s gap is an unconverged 2.21 eV between the final edge states. Extrapolating the mesh, from 8 and 16 points, changes that by +0.07 eV. The DFT code's own correction for the incomplete basis, taken from two further runs on that finer mesh, one without it and one with it and with the program's own choice of bands and screening cutoff, changes it by +0.31 eV. The numerical error is about ±0.26 eV, mostly from the basis. The basis's share of that error isn't measured for this crystal, but is taken as 40% of the correction, and at least 0.25 eV.", "The compact d levels of Ag converge very slowly with the basis in GW, so where they form a band edge, the gap rests on the DFT code's correction for that basis, and may be off by a few tenths of an eV.", "Spin–orbit coupling changes r²SCAN's gap by under 0.02 eV.", "As is usual, this G₀W₀ takes only the self-energy's diagonal, and linearises the quasiparticle equation. The weights Z are from the runs without the basis correction.", "The DFT code gives the quasiparticle levels and their correction for the basis, and our own scripts extrapolate them in k-points and interpolate them onto a denser mesh of k-points."]}, "run_times": {"this_property": ["G₀W₀@r²SCAN quasiparticle energies with their ground state (16 atoms, 8 k-points, 949 bands, 100 eV screening cutoff): 89 s on 4 vCPUs (Intel Xeon).", "G₀W₀@r²SCAN quasiparticle energies with their ground state (16 atoms, 16 k-points, 949 bands, 100 eV screening cutoff): 2.5 min on 16 vCPUs (Intel Xeon).", "r²SCAN single point with band energies (16 atoms, 36 k-points, bands at 2 k-points): 20 s on 4 vCPUs (Intel Xeon).", "G₀W₀@r²SCAN quasiparticle energies without the basis correction, with their ground state (16 atoms, 16 k-points, 949 bands, 100 eV screening cutoff): 6.9 min on 4 vCPUs (Intel Xeon).", "G₀W₀@r²SCAN quasiparticle energies with the basis correction, with their ground state (16 atoms, 16 k-points, 569 bands, 101 eV screening cutoff): 5.3 min on 4 vCPUs (Intel Xeon).", "r²SCAN+SOC single point with band energies (16 atoms, 36 k-points, with a search for the band edges over many further k-points): 41 s on 16 vCPUs (Intel Xeon).", "Together these used 1.8 vCPU-hours."]}}